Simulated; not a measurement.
{"formula": "RbNa2NpO5", "space_group": "Immm", "property": "Bader charges", "method": {"name": "r²SCAN, with Bader's analysis of the density", "program": "our DFT code", "known_error": "In our tests on over 100 crystals, our DFT code's and VASP's mean charges of an element differed by 0.01 e in the median, and by about 0.3 e at most, in perchlorates, where our DFT code's match a calculation with all the electrons."}, "notes": ["Sites are numbered by element in the order of the structure's list, and are given only where an element's atoms differ by 0.05 e or more.", "A Bader charge is not an oxidation state: in a salt it's usually smaller, and in an alloy it also counts how the atoms share the space.", "Our own script averages the atoms' charges, and gives any maximum of the density on a bond between two like atoms of a non-metal or metalloid to those atoms.", "The values leave out spin–orbit coupling.", "The remaining notes are on the crystal's structure and ground state.", "Where empty 5f levels set the gap, that in r²SCAN can be far narrower than a hybrid functional's, and we haven't tested it against measurement.", "With spin–orbit coupling a gap in r²SCAN is usually too narrow, so it needn't be nearer the real one than the gap without."], "values": {"mean_charges_e": {"Rb": 0.87, "Na": 0.89, "Np": 2.88, "O": -1.1}, "charges_of_unlike_sites_e": {"O1": -1.21, "O2": -1.08}, "mean_basin_volumes_Å3": {"Rb": 25.9, "Na": 9.1, "Np": 13.0, "O": 17.2}}, "structure": {"cell": {"a": 4.369, "b": 6.09, "c": 10.736}, "sites": [["Rb", "2a", 0, 0, 0], ["Na", "4j", 0.5, 0, 0.275], ["Np", "2c", 0.5, 0.5, 0], ["O", "2d", 0.5, 0, 0.5], ["O", "8l", 0, 0.2206, 0.3705]], "relaxed_in": "r²SCAN", "starting_structure": "a calculated one from the Alexandria database"}, "ground_state": {"method": "r²SCAN", "program": "our DFT code", "energy_above_hull_meV_per_atom": 35, "magnetic_order": "none"}, "run_times": {"this_property": ["Our DFT code, r²SCAN single point with Bader charges (9 atoms, 300 k-points): 22 s on 4 vCPUs (Intel Xeon)."]}}